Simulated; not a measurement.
{"material": "amorphous Hf₅₅Al₂₅Si₁₃Ti₇ oxide", "family": "amorphous high-κ oxides", "design": {"base": "Hf", "second": "Al", "second_percent": 25, "third": "Si", "third_percent": 13, "fourth": "Ti", "fourth_percent": 7, "nitrogen": 0}, "nominal_atomic_percent": {"Al": 8.7, "Hf": 19.13, "O": 65.22, "Si": 4.52, "Ti": 2.43}, "method": "One cell of this glass, which learned potentials quenched from the melt and DFT then relaxed. One cell's values scatter about the glass's. Springs kept the hot anions from pairing. So fast a quench leaves more disorder than a real glass has, and the composition may really crystallise or unmix. VASP then calculated the cells in r²SCAN+rVV10 at one k-point, without spin. A cell counts as relaxed if no force is over 0.15 eV/Å. A learned potential proposes how the ions follow a strain or a field, and directions in which it slides are pinned. That can leave one cell's modulus a fifth too high. The moduli are Voigt's averages, an upper bound. Neighbours are counted within 1.32 times the cation's usual distance to its three nearest anions, and their means are over the cations. The mean bond length averages each kind of bond's median. The formation energy is from the elements' crystals and molecules, whose runs had their own cutoff and k-meshes, with no correction. The electrons' responses are plain r²SCAN's. The spectrum is of independent electrons on a finer mesh, with the empty bands raised by HSE06's shift. Tauc's line is fitted where α is 30,000 to 200,000 per cm, and no gap is given where it ends well below the cells' lowest transitions. The index is at 633 nm, from ε∞ in a finite field, with that spectrum's dispersion.", "check_against_measurements": {"summary": "Against measurements on dense films and bulk glasses of oxides and oxynitrides, this method's mean error, and its root-mean-square error in a change, were: density 1% low and 5% (45 cases); Young's modulus 18% low and 21% (29 cases); index 1% high and 3% (34 cases); dielectric constant κ 3% low and 37% (76 cases); Tauc gap 13% low and 23% (31 cases, and 1 with no value). Over amorphous materials of all sorts, they were 1% high and 2% for 50 bond lengths, and 1% high and 13% for 53 coordination numbers. No formation energy or thermal conductivity was compared.", "properties": {"density": {"bar": "met", "least_change_taken_as_resolved": "12%"}, "Young's modulus": {"bar": "missed, with an error in a change of 21% (23% among films), against a bar of 11% and 64% for predicting no change", "least_change_taken_as_resolved": "26%"}, "refractive index": {"bar": "missed, with an error in a change of 4.1% among films, against a bar of 3.5% and 19% for predicting no change", "least_change_taken_as_resolved": "7%"}, "dielectric constant κ": {"bar": "missed, with an error in a change of 37% (45% among films), against a bar of 15% and 90% for predicting no change", "least_change_taken_as_resolved": "57%"}, "Tauc gap": {"bar": "missed, with an error in a change of 23%, against a bar of 9% and 39% for predicting no change", "least_change_taken_as_resolved": "26%"}, "mean bond length": {"bar": "missed, with an error in a change of 2.7% among films, against a bar of 2% and 22% for predicting no change", "least_change_taken_as_resolved": "4%"}, "mean coordination number": {"bar": "missed, with an error in a change of 13% (15% among films), against a bar of 10% and 69% for predicting no change", "least_change_taken_as_resolved": "17%"}}}, "atoms_in_the_cell": {"Al": 8, "Hf": 19, "O": 64, "Si": 5, "Ti": 2}, "density_g_per_cm3": 6.755, "youngs_modulus_gpa": 130.489, "mean_coordination": 5.529, "mean_bond_length_angstrom": 1.986, "formation_energy_ev_per_atom": -3.45, "bulk_modulus_gpa": 108.153, "shear_modulus_gpa": 50.23, "failures": [], "structure_from_the_learned_potential": {"cubic_cell_side_angstrom": 10.654, "positions_angstrom": {"Al": [[1.284, 5.819, 8.373], [4.013, 0.158, 3.789], [9.245, 4.867, 7.296], [1.138, 5.488, 0.665], [2.431, 0.852, 1.557], [10.396, 1.711, 2.636], [8.569, 0.686, 6.593], [6.782, 4.305, 6.169]], "Hf": [[4.543, 1.501, 6.538], [1.927, 3.344, 6.281], [6.102, 5.243, 1.681], [8.796, 7.361, 1.627], [1.154, 0.086, 7.782], [6.39, 8.966, 7.299], [9.918, 10.493, 10.506], [2.834, 3.399, 3.192], [3.643, 7.729, 8.882], [7.318, 1.662, 0.676], [6.899, 9.971, 3.804], [10.084, 9.662, 4.931], [3.95, 6.01, 6.159], [6.673, 6.338, 9.206], [4.855, 3.841, 8.864], [1.508, 6.443, 3.595], [7.677, 6.832, 4.779], [3.937, 8.324, 1.848], [5.913, 2.489, 3.364]], "O": [[10.413, 3.875, 6.199], [2.979, 0.606, 10.619], [2.332, 6.807, 7.357], [1.399, 2.148, 2.077], [8.008, 2.207, 7.144], [0.948, 9.179, 6.264], [9.484, 2.889, 3.597], [2.626, 5.061, 4.799], [4.348, 1.729, 8.576], [7.56, 6.448, 0.367], [3.386, 4.317, 7.226], [3.75, 8.536, 10.636], [9.413, 3.504, 8.81], [0.842, 10.038, 1.053], [6.802, 2.936, 9.576], [2.725, 9.434, 8.065], [8.44, 1.104, 9.549], [0.167, 0.056, 3.352], [6.861, 3.343, 4.706], [1.186, 3.993, 8.279], [6.934, 3.316, 1.691], [7.005, 0.859, 2.508], [2.327, 1.554, 7.018], [3.582, 2.626, 5.007], [4.744, 4.102, 2.815], [2.6, 10.117, 2.767], [9.388, 1.303, 1.226], [4.456, 8.04, 6.825], [5.055, 9.547, 3.013], [9.313, 7.901, 5.774], [10.498, 5.449, 4.072], [8.35, 0.154, 4.937], [4.898, 6.725, 2.167], [10.503, 9.41, 8.795], [4.808, 5.925, 8.25], [5.542, 5.114, 10.413], [3.846, 1.569, 2.62], [5.508, 0.84, 4.629], [10.49, 6.475, 1.356], [5.82, 0.109, 7.151], [1.984, 6.259, 9.916], [5.892, 5.824, 5.558], [10.334, 0.598, 6.44], [7.597, 6.095, 2.921], [7.454, 4.881, 7.932], [5.603, 3.207, 6.995], [8.319, 9.782, 7.397], [4.027, 3.048, 10.549], [8.842, 9.055, 0.549], [6.613, 8.504, 5.319], [0.487, 1.51, 9.289], [5.598, 0.824, 0.16], [2.06, 5.089, 2.165], [8.383, 5.229, 5.751], [2.898, 7.527, 4.78], [0.354, 8.332, 3.613], [3.39, 10.354, 5.4], [5.72, 8.154, 9.057], [7.927, 7.476, 8.019], [10.253, 6.251, 7.942], [8.305, 8.551, 3.334], [1.135, 3.103, 4.385], [2.006, 7.869, 2.091], [0.497, 3.948, 0.086]], "Si": [[10.32, 3.899, 4.526], [4.253, 1.466, 10.185], [0.313, 3.147, 9.387], [1.121, 9.342, 2.524], [8.08, 2.483, 8.713]], "Ti": [[2.822, 8.807, 6.133], [9.507, 8.166, 7.613]]}}, "structure_relaxed_by_dft": {"cubic_cell_side_angstrom": 10.616, "positions_angstrom": {"Al": [[1.259, 5.818, 8.353], [4.006, 0.171, 3.756], [9.216, 4.81, 7.315], [1.154, 5.511, 0.684], [2.396, 0.827, 1.533], [10.34, 1.736, 2.599], [8.193, 0.626, 6.684], [6.805, 4.24, 6.15]], "Hf": [[4.592, 1.474, 6.456], [1.933, 3.337, 6.256], [6.094, 5.227, 1.666], [8.749, 7.344, 1.638], [1.104, 0.102, 7.732], [6.337, 8.922, 7.274], [9.885, 10.443, 10.44], [2.821, 3.39, 3.168], [3.597, 7.697, 8.878], [7.3, 1.636, 0.631], [6.879, 9.929, 3.766], [10.011, 9.726, 4.956], [3.963, 5.982, 6.146], [6.632, 6.324, 9.172], [4.85, 3.808, 8.807], [1.499, 6.442, 3.625], [7.672, 6.806, 4.809], [3.898, 8.291, 1.875], [5.913, 2.481, 3.299]], "O": [[10.402, 3.861, 6.206], [2.942, 0.555, 10.556], [2.304, 6.773, 7.311], [1.39, 2.146, 2.058], [8.049, 2.323, 7.084], [1.042, 9.3, 6.134], [9.44, 2.908, 3.566], [2.624, 5.038, 4.801], [4.404, 1.562, 8.485], [7.518, 6.44, 0.363], [3.413, 4.28, 7.198], [3.733, 8.509, 0.009], [9.41, 3.529, 8.836], [0.828, 10.018, 1.067], [6.752, 2.892, 9.541], [2.718, 9.386, 8.029], [8.426, 1.112, 9.453], [0.121, 0.096, 3.347], [6.845, 3.339, 4.655], [1.212, 3.994, 8.26], [6.917, 3.303, 1.637], [7.025, 0.836, 2.469], [2.303, 1.529, 6.961], [3.582, 2.589, 4.974], [4.725, 4.085, 2.769], [2.567, 10.088, 2.801], [9.362, 1.317, 1.174], [4.456, 8.001, 6.825], [5.037, 9.517, 2.992], [9.341, 7.914, 5.793], [10.449, 5.457, 4.087], [8.241, 0.139, 4.984], [4.871, 6.694, 2.157], [10.505, 9.316, 8.776], [4.778, 5.915, 8.234], [5.514, 5.073, 10.365], [3.834, 1.561, 2.577], [5.513, 0.852, 4.558], [10.442, 6.474, 1.339], [6.222, 0.261, 6.963], [1.988, 6.282, 9.885], [5.907, 5.786, 5.563], [10.109, 0.533, 6.557], [7.563, 6.087, 2.936], [7.417, 4.793, 7.953], [5.595, 3.173, 6.944], [8.274, 9.657, 7.541], [3.964, 2.976, 10.407], [8.763, 9.043, 0.546], [6.585, 8.467, 5.304], [0.512, 1.515, 9.277], [5.571, 0.776, 0.166], [2.057, 5.101, 2.182], [8.385, 5.182, 5.757], [2.933, 7.513, 4.758], [0.34, 8.325, 3.651], [3.523, 10.322, 5.416], [5.697, 8.153, 9.053], [7.745, 7.337, 7.745], [10.168, 6.219, 7.987], [8.295, 8.52, 3.344], [1.123, 3.106, 4.369], [1.962, 7.837, 2.091], [0.544, 3.961, 0.113]], "Si": [[10.263, 3.898, 4.531], [4.232, 1.381, 10.097], [0.349, 3.148, 9.383], [1.086, 9.311, 2.545], [8.061, 2.543, 8.668]], "Ti": [[2.843, 8.799, 6.109], [9.394, 8.12, 7.619]]}}, "run_times": ["melt and quench on the learned potential PET-MAD-S 1.6 (with VASP's single points, to correct its pressure), 6 runs (98 to 103 atoms): 6,176 to 6,814 s each on 4 vCPUs (AMD EPYC).", "r²SCAN+rVV10 relaxation in VASP, 6 runs (98 to 103 atoms): 300 to 1,279 s each on 16 vCPUs (AMD EPYC, Intel Xeon).", "r²SCAN response to a field in VASP, 4 runs (98 to 103 atoms): 1,317 to 3,556 s each on 16 vCPUs (AMD EPYC).", "r²SCAN+rVV10 force constants in VASP, 4 runs (98 to 103 atoms): 491 to 1,099 s each on 16 vCPUs (AMD EPYC, Intel Xeon).", "r²SCAN+rVV10 elastic constants in VASP, 6 runs (98 to 103 atoms): 1,276 to 3,622 s each on 16 vCPUs (AMD EPYC, Intel Xeon).", "HSE06 levels in VASP, 4 runs (98 to 103 atoms): 130 to 322 s each on 16 vCPUs (AMD EPYC, Intel Xeon).", "r²SCAN optical spectrum in VASP, 4 runs (98 to 103 atoms): 490 to 988 s each on 16 vCPUs (AMD EPYC, Intel Xeon)."]}